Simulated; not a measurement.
{"formula": "LaRu2Ge2B", "space_group": "P4/mmm", "property": "optical response and colour of a metal", "method": {"name": "r²SCAN", "program": "dft", "known_error": "In our tests on 21 metals, its reflectance near 633 nm missed the measured one by 4 percentage points in the median, but by 19 to 28 in copper, TiN and AuAl₂, and in an earlier test by 38 in VN."}, "notes": ["The spectrum is that of independent particles, without local fields or spin–orbit coupling. The free electrons' damping isn't calculated, but taken as 0.1 eV. The transitions between bands are smeared by 0.1 eV, and their lifetimes, which would smooth peaks and dips, are left out.", "A reflectance is a flat surface's at normal incidence, and the colour is that of its mirror reflection in daylight. They and ε are means over polarisations. The film is free-standing and has that mean ε, and the sunlight is AM1.5G. The sphere is far smaller than the wavelength, and a value for a range is a mean over photon energy. The dip is the lowest clear local minimum from 390 to 750 nm, and its place is only rough.", "r²SCAN misplaces the f levels of La, so the transitions from or to them are unreliable.", "The lowest plasmon is taken as the first energy at which ε₁ rises through zero with an ε₂ under 2, or under 5 if that zero is sharp. The strongest peak of energy loss can lie far higher. Over 8 eV ε₁ often grazes zero, so the plasmon can be many eV wide, and another zero could have counted. Its energy hasn't been tested against measurement."], "values": {"unscreened_plasma_energy_of_free_electrons_eV": 4.05, "least_unscreened_plasma_energy_over_polarisations_eV": 3.57, "polarisation_of_plasmon_and_onset": "along c", "lowest_plasmon_eV": 15.56, "interband_onset_eV": null, "reflectance_percent": {"450 nm": 42, "550 nm": 40, "633 nm": 40, "650 nm": 40}, "permittivity_at_633_nm": {"ε1": 5.1, "ε2": 12}, "dip_in_reflectance": {"wavelength_nm": 520, "reflectance_percent": 39}, "interband_ε2": {"0.5 eV": 31, "0.75 eV": 26, "1 eV": 20, "1.25 eV": 19, "1.5 eV": 18, "2 eV": 12, "3 eV": 14, "5 eV": 13}, "colour_CIELAB": {"L*": 70, "a*": 3, "b*": -2, "C*": 3}, "sunlight_absorbed_by_an_opaque_piece_percent": 50, "daylight_through_a_10_nm_film_percent": 35, "width_of_hyperbolic_range_eV": 0.0, "absorption_of_a_small_sphere_in_water_um2_per_um3": {"400 to 700 nm": 13, "700 to 1350 nm": 7.4}, "mean_interband_ε2_from_800_to_2500_nm": 22}, "structure": {"cell": {"a": 4.182, "c": 5.617}, "sites": [["La", "1a", 0, 0, 0], ["Ru", "2e", 0, 0.5, 0.5], ["Ge", "2h", 0.5, 0.5, 0.228], ["B", "1b", 0, 0, 0.5]], "relaxed_in": "r²SCAN", "starting_structure": "a calculated one from the Alexandria database"}, "ground_state": {"method": "r²SCAN", "program": "dft", "energy_above_hull_meV_per_atom": 69, "magnetic_order": "none"}, "notes_on_the_results": {"notes": ["The free electrons' plasma energy is 4.05 eV (3.6 across c and 4.9 along c). The plasmon is given for light polarised along c, where the crystal conducts best. That polarisation's ε₁ first rises through zero at 1.72 eV, but with an ε₂ of 11 that is too damped to count as a plasmon. The lowest zero that is sharp, or has little loss, is the plasmon at 15.56 eV.", "Up to 8 eV, the mean ε₂ of the transitions between bands has a local peak of 15 at 3.1 eV. For light polarised along c, the ε₂ of the transitions between bands is already over 1 at 0.3 eV, the lowest energy that is looked at, so no onset is given. A clear window, in which it stays under 1 just above the plasmon, is looked for only where the plasmon lies under 5 eV.", "The absorption of a small sphere of it in water has no strong, clear peak between 0.5 and 5 eV, but rises to 38 μm² per μm³ by 5 eV. The sphere's plasmon needs ε₁ near −3.5 and a small ε₂.", "From 0.88 eV to 1.72 eV, ε₁ is negative for one polarisation and positive for another, and that is the widest of several such stretches. But to count as hyperbolic it has to be larger in size than ε₂ in both, and no such range is 0.05 eV wide. Within that stretch it comes nearest at 1.26 eV, where ε is 5.8 + 21i across c and −4.9 + 17i along c."]}, "run_times": {"this_property": ["r²SCAN single point with independent-particle optics (6 atoms, 576 k-points, 90 bands, k·p interpolation between the k-points): 46 s on 4 vCPUs (AMD EPYC)."]}}